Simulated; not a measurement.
{"material": "amorphous Ca₀.₈Ta₀.₂O₁.₁₁N₀.₁₂ on GaN", "family": "amorphous insulators on GaN and silicon carbide", "design": {"channel": "GaN", "host": "Ca", "guest": "Ta", "share": 0.2, "nitrogen": 0.1}, "what": "one cell of amorphous Ca₀.₈Ta₀.₂O₁.₁₁N₀.₁₂", "formula": "Ca40Ta10N6O56", "method": "Quenched from the melt with the learned potential PET-MAD, which also gave the vibrations, and relaxed with its cell in r²SCAN (our DFT code). The gap with vibrations is from one snapshot, so its difference from the gap at rest is noisy. A gap is at Γ. It passes over one filled level for every 20 anions, and up to as many empty ones that are spread over fewer than ten atoms. The optical permittivity is from r²SCAN in VASP.", "check_against_measurements": {"summary": "Barriers for holes were compared with 18 photoemission values from three groups, mostly of simple oxides on GaN. A change of insulator within one group's values was 0.63 eV off, against 1.03 eV for predicting no change, but among the metal oxides alone it was hardly better than predicting no change. Barriers for electrons failed the same check (1.6 eV off, no better than no change), and oxynitrides, the interface's own dipole and the other properties are unchecked.", "properties": {"barrier for holes": {"bar": "missed, with an error in a change of 0.63 eV, where 0.5 was allowed and predicting no change gives 1.03", "least_change_taken_as_resolved": "0.65 eV"}}, "failed": {"barrier for electrons": "an error in a change of 1.63 eV, against a bar of 0.50 and 1.60 for predicting no change"}}, "known_limit": "Against 12 measured cases on GaN and SiC, ten of this method's conduction edges were within about 0.8 eV, as often high as low. MgO's was about 3 eV too low, and that of an oxide of Al and Ti 1.5 eV too high. So a change in the barrier for electrons between insulators was no better than predicting none.", "caveats": ["By our own rule, a cell is partly crystallised if its cations' strongest Bragg peak is over half a perfect crystal's. Glassy ones have 0.15 to 0.4 of it, and some lie between.", "The hybrid's gaps of these glasses can miss those of real films by about 2 eV either way. Silica's is 9.9 eV against a measured 8.9 (Afanas'ev and Stesmans, 2000), and MgO's barriers on GaN are 2.3 eV for holes and 0.1 for electrons, against a measured 1.2 and 2.8 (Supardan and colleagues, 2019)."], "quench_ps": 14.1, "partly_crystallised": false, "gap_ev": {"r2scan": 3.019, "hse06": 3.858, "dielectric_dependent_pbe0": 4.98, "dielectric_dependent_pbe0_with_vibrations": 4.763}, "cations": {"Ca": {"anions_around": 5.5, "median_bond_angstrom": 2.356}, "Ta": {"anions_around": 4.8, "median_bond_angstrom": 1.927}}, "largest_force_left_ev_angstrom": 0.053, "structure_from_learned_potential": {"lattice_angstrom": [[12.305, 0.0, 0.0], [0.0, 12.305, 0.0], [0.0, 0.0, 12.305]], "sites_fractional": [["O", 0.3113, 0.0201, 0.0865], ["O", 0.5526, 0.7773, 0.3399], ["Ta", 0.0425, 0.8211, 0.5449], ["O", 0.6966, 0.0735, 0.3022], ["Ca", 0.7134, 0.6222, 0.9374], ["Ca", 0.3919, 0.5901, 0.0715], ["Ca", 0.1926, 0.37, 0.1566], ["Ca", 0.2346, 0.5806, 0.8444], ["O", 0.8169, 0.7975, 0.8742], ["Ta", 0.7314, 0.5189, 0.6495], ["N", 0.1395, 0.7078, 0.5302], ["Ca", 0.7178, 0.1376, 0.0917], ["Ta", 0.5698, 0.1327, 0.3725], ["O", 0.4026, 0.9549, 0.6579], ["O", 0.9558, 0.8057, 0.4213], ["Ca", 0.9098, 0.9445, 0.9795], ["Ca", 0.3327, 0.0443, 0.488], ["O", 0.7533, 0.5894, 0.2996], ["N", 0.1222, 0.9635, 0.556], ["Ca", 0.4921, 0.3137, 0.5651], ["O", 0.3548, 0.3015, 0.1852], ["Ca", 0.3953, 0.1448, 0.738], ["O", 0.5551, 0.7871, 0.6483], ["Ca", 0.8434, 0.9598, 0.3609], ["O", 0.7942, 0.638, 0.5798], ["O", 0.0957, 0.4771, 0.0135], ["Ca", 0.8273, 0.218, 0.3158], ["Ta", 0.5218, 0.9097, 0.7473], ["O", 0.3545, 0.6323, 0.3872], ["O", 0.2336, 0.7908, 0.273], ["O", 0.4382, 0.0689, 0.3296], ["O", 0.6174, 0.9885, 0.0768], ["O", 0.7973, 0.0806, 0.9317], ["Ca", 0.0024, 0.4587, 0.3742], ["O", 0.0761, 0.1985, 0.5635], ["O", 0.0059, 0.0655, 0.8644], ["O", 0.531, 0.2723, 0.7455], ["O", 0.2569, 0.1513, 0.8441], ["O", 0.1874, 0.131, 0.3863], ["Ca", 0.7062, 0.4266, 0.3656], ["Ca", 0.7649, 0.8034, 0.6823], ["Ca", 0.1799, 0.618, 0.3327], ["Ta", 0.1092, 0.6108, 0.0823], ["Ca", 0.6482, 0.8744, 0.205], ["O", 0.128, 0.1857, 0.1419], ["N", 0.5657, 0.2831, 0.3627], ["O", 0.3341, 0.1937, 0.5781], ["O", 0.5749, 0.224, 1.0], ["Ca", 0.1289, 0.1407, 0.7294], ["O", 0.0005, 0.7239, 0.0473], ["Ca", 0.6409, 0.1545, 0.8301], ["Ca", 0.3006, 0.8049, 0.6007], ["Ca", 0.2144, 0.306, 0.4892], ["O", 0.8289, 0.8273, 0.2411], ["O", 0.9061, 0.1, 0.4648], ["O", 0.3585, 0.4188, 0.5086], ["O", 0.8573, 0.4527, 0.7018], ["Ca", 0.6612, 0.8704, 0.9525], ["Ca", 0.1778, 0.0865, 0.9825], ["O", 0.6785, 0.7324, 0.0771], ["Ca", 0.271, 0.8468, 0.0993], ["Ca", 0.3012, 0.1381, 0.2288], ["O", 0.0053, 0.2742, 0.7904], ["Ca", 0.5123, 0.3808, 0.8904], ["O", 0.0743, 0.4519, 0.5463], ["O", 0.9607, 0.7839, 0.6709], ["O", 0.8685, 0.3537, 0.4247], ["Ca", 0.4687, 0.0736, 0.0174], ["O", 0.4866, 0.5048, 0.2034], ["N", 0.7482, 0.3301, 0.1808], ["O", 0.4014, 0.5303, 0.8964], ["Ca", 0.939, 0.3157, 0.5959], ["Ca", 0.5387, 0.3384, 0.1556], ["O", 0.6507, 0.5719, 0.7659], ["O", 0.5035, 0.0332, 0.845], ["Ca", 0.9702, 0.4391, 0.876], ["O", 0.8161, 0.1702, 0.7194], ["O", 0.8559, 0.5235, 0.0177], ["Ta", 0.066, 0.0794, 0.4674], ["Ca", 0.9898, 0.7376, 0.8597], ["Ca", 0.7839, 0.7259, 0.4101], ["Ca", 0.9941, 0.5864, 0.6349], ["Ca", 0.4784, 0.6464, 0.7687], ["Ca", 0.2559, 0.5494, 0.5615], ["Ca", 0.5601, 0.8817, 0.4917], ["O", 0.3146, 0.6543, 0.6969], ["O", 0.6508, 0.4391, 0.5532], ["O", 0.8363, 0.2972, 0.9353], ["Ta", 0.8963, 0.1764, 0.8471], ["Ca", 0.7523, 0.0572, 0.5859], ["O", 0.1742, 0.4191, 0.3324], ["O", 0.377, 0.8639, 0.4425], ["Ca", 0.8474, 0.6623, 0.1534], ["N", 0.6347, 0.4614, 0.0076], ["N", 0.0626, 0.96, 0.0927], ["O", 0.2334, 0.5617, 0.1649], ["O", 0.2117, 0.6916, 0.9939], ["Ca", 0.0241, 0.8176, 0.2404], ["Ta", 0.7658, 0.3972, 0.043], ["O", 0.0301, 0.6183, 0.2283], ["O", 0.7457, 0.8895, 0.5051], ["O", 0.582, 0.0899, 0.5192], ["Ca", 0.5983, 0.6348, 0.2132], ["O", 0.0518, 0.5831, 0.8023], ["O", 0.031, 0.9951, 0.3229], ["Ca", 0.378, 0.4358, 0.3269], ["Ta", 0.0341, 0.0718, 0.187], ["Ta", 0.3861, 0.7645, 0.3228], ["O", 0.6675, 0.9622, 0.7276], ["O", 0.4218, 0.7556, 0.1685], ["O", 0.8881, 0.1061, 0.1711], ["O", 0.5124, 0.8068, 0.8611]]}, "structure_after_r2scan": {"lattice_angstrom": [[12.32, 0.412, -0.008], [0.412, 12.216, 0.089], [-0.008, 0.089, 12.045]], "sites_fractional": [["O", 0.3537, 0.002, 0.103], ["O", 0.5398, 0.7573, 0.35], ["Ta", 0.0222, 0.8281, 0.5332], ["O", 0.7023, 0.107, 0.2983], ["Ca", 0.6949, 0.6351, 0.935], ["Ca", 0.3942, 0.5818, 0.0755], ["Ca", 0.2144, 0.3544, 0.1313], ["Ca", 0.2299, 0.5809, 0.8458], ["O", 0.7954, 0.7631, 0.8569], ["Ta", 0.7231, 0.5148, 0.6476], ["N", 0.1327, 0.7232, 0.5238], ["Ca", 0.7368, 0.1383, 0.0957], ["Ta", 0.5731, 0.1394, 0.382], ["O", 0.4088, 0.9587, 0.648], ["O", 0.9271, 0.7899, 0.4161], ["Ca", 0.9475, 0.9351, 0.0336], ["Ca", 0.3173, 0.0368, 0.4885], ["O", 0.7591, 0.6042, 0.2852], ["N", 0.1044, 0.9653, 0.5807], ["Ca", 0.5149, 0.325, 0.5658], ["O", 0.3832, 0.2646, 0.1171], ["Ca", 0.3957, 0.1643, 0.7305], ["O", 0.5652, 0.79, 0.656], ["Ca", 0.8342, 0.9613, 0.3356], ["O", 0.7766, 0.636, 0.5772], ["O", 0.1051, 0.4796, 0.0039], ["Ca", 0.8378, 0.2244, 0.3167], ["Ta", 0.5246, 0.9178, 0.7526], ["O", 0.3459, 0.6128, 0.4085], ["O", 0.23, 0.764, 0.2732], ["O", 0.4601, 0.0417, 0.3584], ["O", 0.6033, 0.0291, 0.0626], ["O", 0.8171, 0.0559, 0.942], ["Ca", 0.009, 0.439, 0.3454], ["O", 0.0624, 0.2099, 0.5529], ["O", 0.0336, 0.0628, 0.8892], ["O", 0.5309, 0.281, 0.7464], ["O", 0.2752, 0.152, 0.8616], ["O", 0.17, 0.1034, 0.368], ["Ca", 0.7131, 0.4454, 0.352], ["Ca", 0.7544, 0.7982, 0.6776], ["Ca", 0.1712, 0.5994, 0.3484], ["Ta", 0.1179, 0.6066, 0.0839], ["Ca", 0.5311, 0.8961, 0.1549], ["O", 0.153, 0.1781, 0.1507], ["N", 0.5174, 0.28, 0.3543], ["O", 0.2788, 0.1708, 0.5952], ["O", 0.65, 0.274, 0.977], ["Ca", 0.1451, 0.1427, 0.728], ["O", 0.0088, 0.7245, 0.0306], ["Ca", 0.6514, 0.1561, 0.826], ["Ca", 0.2708, 0.8242, 0.6131], ["Ca", 0.2027, 0.3158, 0.4968], ["O", 0.8707, 0.8615, 0.1832], ["O", 0.8935, 0.0996, 0.4768], ["O", 0.3523, 0.4074, 0.5327], ["O", 0.8524, 0.4453, 0.6963], ["Ca", 0.6945, 0.9, 0.9521], ["Ca", 0.1896, 0.0801, 0.995], ["O", 0.667, 0.7597, 0.0768], ["Ca", 0.2697, 0.8407, 0.1036], ["Ca", 0.3299, 0.1358, 0.2336], ["O", 0.0021, 0.2601, 0.7787], ["Ca", 0.5337, 0.4093, 0.8765], ["O", 0.0977, 0.491, 0.4963], ["O", 0.9453, 0.7825, 0.6593], ["O", 0.8717, 0.3616, 0.4245], ["Ca", 0.4447, 0.1195, 0.9988], ["O", 0.4858, 0.5063, 0.2312], ["N", 0.7469, 0.3395, 0.1868], ["O", 0.4001, 0.5367, 0.8935], ["Ca", 0.9016, 0.2836, 0.6038], ["Ca", 0.5396, 0.3452, 0.1627], ["O", 0.6312, 0.5495, 0.7672], ["O", 0.5051, 0.0517, 0.8354], ["Ca", 0.97, 0.429, 0.8734], ["O", 0.8184, 0.1609, 0.7314], ["O", 0.8391, 0.512, 0.9919], ["Ta", 0.0516, 0.0766, 0.4798], ["Ca", 0.9691, 0.72, 0.8449], ["Ca", 0.7545, 0.7297, 0.4106], ["Ca", 0.986, 0.5831, 0.6102], ["Ca", 0.4704, 0.6644, 0.7767], ["Ca", 0.2611, 0.5611, 0.5744], ["Ca", 0.5368, 0.8787, 0.4882], ["O", 0.307, 0.6744, 0.7067], ["O", 0.6556, 0.4365, 0.5417], ["O", 0.8703, 0.2798, 0.9583], ["Ta", 0.9101, 0.1636, 0.8619], ["Ca", 0.7531, 0.0481, 0.5912], ["O", 0.1913, 0.3724, 0.3149], ["O", 0.3545, 0.8493, 0.4438], ["Ca", 0.8475, 0.6831, 0.1373], ["N", 0.6165, 0.4924, 0.0333], ["N", 0.1069, 0.9544, 0.1308], ["O", 0.2389, 0.5413, 0.1707], ["O", 0.2247, 0.6855, 0.0037], ["Ca", 0.0366, 0.8092, 0.2566], ["Ta", 0.7427, 0.3944, 0.0389], ["O", 0.0316, 0.6109, 0.2242], ["O", 0.7192, 0.9026, 0.484], ["O", 0.6004, 0.1426, 0.5353], ["Ca", 0.5987, 0.636, 0.1957], ["O", 0.054, 0.5682, 0.7787], ["O", 0.0247, 0.9698, 0.355], ["Ca", 0.3753, 0.4304, 0.3454], ["Ta", 0.0731, 0.0688, 0.2249], ["Ta", 0.3786, 0.7408, 0.3341], ["O", 0.6728, 0.9602, 0.7384], ["O", 0.4205, 0.7474, 0.1727], ["O", 0.9258, 0.1094, 0.1941], ["O", 0.5109, 0.8213, 0.8721]]}, "run_times": ["r²SCAN and HSE06 on the channel's crystal in our DFT code (4 atoms): 11 s on 16 vCPUs (Intel Xeon).", "melt, quench and vibrations of the glass with PET-MAD, 6 runs (112 atoms): 2,282 to 2,369 s each on 4 vCPUs (AMD EPYC).", "r²SCAN relaxation of the glass in our DFT code, 6 runs (112 atoms): 209 to 995 s each on 16 vCPUs (AMD EPYC, Intel Xeon).", "levels of the glass in our DFT code, once with HSE06 and twice with dielectric-dependent PBE0, 6 runs (112 atoms): 305 to 668 s each on 16 vCPUs (AMD EPYC, Intel Xeon).", "melt and quench of the insulator on the channel with PET-MAD, 10 runs (289 atoms): 1,284 to 3,739 s each on 16 vCPUs (AMD EPYC).", "r²SCAN relaxation of the stack in our DFT code, 10 runs (379 atoms): 475 to 1,218 s each on 16 vCPUs (AMD EPYC, Intel Xeon)."]}